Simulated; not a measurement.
{"series": "Crystals of Hf with 2 ligands bound by 1 O, 1 ligand bound by 2 N and 2 O", "what_changes": "the ligands, or the crystal's form", "about": "These values are gathered from the members' own records, and the series may have further members that aren't given here. A pair of members is compared in the methods that have both. The methods disagree on it if two put it in opposite orders, each by more than any stated margin, and it's otherwise too close to tell if one is within that margin. Signs are counted likewise. A percentage is null where the mean size is within the margin. Agreement between methods doesn't show that they're right.", "quantities": [{"quantity": "the static energy of sublimation, in kJ/mol", "methods_and_checks": ["Plane-wave PAW DFT in VASP 6.6.1, at 520 eV, without spin–orbit coupling. rev-vdW-DF2 relaxed the crystal, with its cell and in its starting symmetry unless a mode at Γ proved clearly unstable, and the free molecule. r²SCAN-D4, r²SCAN+rVV10 and, in all but the dearest crystals, PBE0-D4 are single points on those structures. The compound is taken to stay this crystal and to evaporate whole: melting, other crystal forms, the loss of a ligand and decomposition weren't calculated, so a value doesn't show that it can be sublimed. In a check against measurements, rev-vdW-DF2 met our marks for enthalpies and temperatures, but missed our mark for changes between like compounds. They're mostly halides, carbonyls, cyclopentadienyls and β-diketonates, with no amide or alkoxide. Some vibrations, single points and gases' shapes were redone after its first scores. On 69 measured crystals the enthalpy's mean error was 13% in rev-vdW-DF2, 13% in r²SCAN-D4, 19% in r²SCAN+rVV10 and 11% in PBE0-D4, with biases of +8%, +3%, +17% and +3%. Part of that is the measurements', as two of one compound differ by 13% on average, in the 39 that have several. In rev-vdW-DF2 the change between 92 like pairs was off by 14 kJ/mol (81% of its mean size), with the right sign in 40 of the 53 changes of 10 kJ/mol or more. On 29, the kelvins at which a measured pressure is reached were off by 8%, 12%, 8% and 12%, in that order of methods, and the pressures by a mean 1.0, 1.6, 1.0 and 1.7 powers of ten. For the 16 metal-organics, hypothetical packings included, log10 of the calculated pressure over the measured one averaged +1.2, +1.9, +0.1 and +2.4, and 9 M(acac)3's entropies of sublimation were 12 to 20% too high, which r²SCAN+rVV10's high enthalpies offset. Hypothetical packings were off by 24% in 25 enthalpies and 15% in 6 temperatures, in rev-vdW-DF2. The worst temperature, ZrBr4's, was off by -44%."], "members": [{"member": "Hf(C12H26N2O2)(OiPr)2 (C12H26N2O2 is CN(CCN(C)CC(C)(C)[O-])CC(C)(C)[O-]; OiPr is CC(C)[O-]) in P-1, hypothetical, packed as its analogue in COD 7020358", "rev-vdW-DF2": 123.9, "r²SCAN-D4": 108.7, "r²SCAN+rVV10": 130.0, "PBE0-D4": 101.7}, {"member": "Hf(C16H34N2O2)(OiPr)2 (C16H34N2O2 is CN(CCN(C)CC([O-])C(C)(C)C)CC([O-])C(C)(C)C; OiPr is CC(C)[O-]) in P-1, hypothetical, packed as its analogue in COD 7052059", "rev-vdW-DF2": 140.9, "r²SCAN-D4": 121.3, "r²SCAN+rVV10": 146.1, "PBE0-D4": 113.0}], "agreement": {"margin": 2.0, "all methods": {"on_each_member's_sign": {"agree": 2, "disagree": 0}, "on_each_pair's_order": {"agree": 1, "disagree": 0}}, "r²SCAN-D4 against rev-vdW-DF2": {"on_each_member's_sign": {"agree": 2, "disagree": 0}, "on_each_pair's_order": {"agree": 1, "disagree": 0}, "mean_difference": -17.4, "mean_absolute_difference_as_percent_of_the_mean_size": 13.1, "mean_absolute_difference_in_changes_between_members_as_percent_of_their_mean_size": 25.9}, "r²SCAN+rVV10 against rev-vdW-DF2": {"on_each_member's_sign": {"agree": 2, "disagree": 0}, "on_each_pair's_order": {"agree": 1, "disagree": 0}, "mean_difference": 5.65, "mean_absolute_difference_as_percent_of_the_mean_size": 4.3, "mean_absolute_difference_in_changes_between_members_as_percent_of_their_mean_size": 5.3}, "PBE0-D4 against rev-vdW-DF2": {"on_each_member's_sign": {"agree": 2, "disagree": 0}, "on_each_pair's_order": {"agree": 1, "disagree": 0}, "mean_difference": -25.1, "mean_absolute_difference_as_percent_of_the_mean_size": 18.9, "mean_absolute_difference_in_changes_between_members_as_percent_of_their_mean_size": 33.5}}}]}